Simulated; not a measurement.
{"formula": "Pt3Au3Te8", "space_group": "R-3m", "property": "electric field gradients and quadrupole couplings", "method": {"name": "r²SCAN+rVV10", "program": "dft", "known_error": "These runs use's own PAW data, which differ from the ground state's."}, "notes": ["The gradients are for atoms at rest. Vzz is the tensor's principal value of largest size. A coupling is the size of eQVzz/h, for the isotope's tabulated quadrupole moment Q (Stone, IAEA, INDC(NDS)-0833, 2021). A site's number counts its element's sites in the structure's order.", "Spin–orbit coupling is left out, which can move the gradients at and beside Pt, Au and Te. In our tests it moved some heavy elements' by next to nothing, and Bi's in Bi₂Se₃ by over half.", "We haven't compared a gradient at Pt with measurement, so the known error doesn't cover it."], "caution": "Some of these results are doubtful; see the notes after them.", "structure": {"cell": {"a": 8.097, "c": 19.759}, "sites": [["Pt", "9d", 0.5, 0, 0.5], ["Au", "3a", 0, 0, 0], ["Au", "6c", 0, 0, 0.3765], ["Te", "6c", 0, 0, 0.2375], ["Te", "18h", 0.1521, 0.8479, 0.0909]], "relaxed_in": "r²SCAN+rVV10", "starting_structure": "a calculated one from the Alexandria database"}, "values": {"sites": {"Pt": {"Vzz_1e21_V_per_m2": -9.05, "asymmetry": 0.4}, "Au1": {"Vzz_1e21_V_per_m2": -7.52, "asymmetry": 0.0, "Vzz_axis": "along c", "isotope": "197Au", "quadrupole_coupling_size_MHz": 99.4, "highest_NQR_line_MHz": 49.7}, "Au2": {"Vzz_1e21_V_per_m2": -1.2, "asymmetry": 0.0, "Vzz_axis": "along c (towards a neighbouring Te)", "isotope": "197Au", "quadrupole_coupling_size_MHz": 15.9, "highest_NQR_line_MHz": 7.93}, "Te1": {"Vzz_1e21_V_per_m2": 0.94, "asymmetry": 0.0}, "Te2": {"Vzz_1e21_V_per_m2": -4.86, "asymmetry": 0.28}}}, "ground_state": {"method": "r²SCAN+rVV10", "program": "dft", "energy_above_hull_meV_per_atom": 99, "magnetic_order": "none"}, "notes_on_the_results": {"notes": ["At Au2, a coarser mesh of k-points changes the gradient by 10%.", "By Löwdin's projections in the DFT code, Au1's d orbitals hold 9.57 electrons, and dxy + dx²−y² − (dxz + dyz)/2 − dz² is +0.02, with z along the axis of Vzz; Au2's d orbitals hold 9.73 electrons, and dxy + dx²−y² − (dxz + dyz)/2 − dz² is 0.00, with z along the axis of Vzz. These counts move charge from anions to cations, so they compare only between sites with like neighbours, and to about 0.03 electron. A positive imbalance makes Vzz more positive, but uneven p orbitals, which aren't counted, often outweigh it.", "The gradient at Pt is what is left of large parts that cancel.", "The gradient at Au1 and Au2 is less sure than the known error says. Those of linear gold(I) were 11 to 38% too small, and those of square-planar gold(III) up to 1.9 mm/s off, most of all where the measured one is near zero.", "At Pt, Te1 and Te2, a coarser mesh of k-points may change the gradient by up to a quarter, or by 0.04 × 10²¹ V/m² where it is small."]}, "run_times": {"this_property": ["r²SCAN+rVV10 single point with electric field gradients (14 atoms, 8×8×8 k-mesh): 1.8 min on 4 vCPUs (Intel Xeon).", "r²SCAN+rVV10 single point with electric field gradients on a coarser k-mesh as a check (14 atoms, 6×6×6 k-mesh): 86 s on 4 vCPUs (Intel Xeon).", "r²SCAN+rVV10 single point (14 atoms, 6×6×6 k-mesh): 20 s on 16 vCPUs (Intel Xeon).", "Together these used 18 vCPU-minutes."]}}